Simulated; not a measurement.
{"series": "Ions by the loss of X from Cr(O)X4, in the gas", "what_changes": "the ligand X", "about": "These values are gathered from the members' own records, and the series may have further members that aren't given here. A pair of members is compared in the methods that have both. The methods disagree on it if two put it in opposite orders, each by more than any stated margin, and it's otherwise too close to tell if one is within that margin. Signs are counted likewise. A percentage is null where the mean size is within the margin. Agreement between methods doesn't show that they're right.", "quantities": [{"quantity": "the threshold at 0 K of dissociative attachment, with the electron on what is lost, in eV", "methods_and_checks": ["A threshold is the least energy that an electron has to bring for the parts at rest, with no barrier or resonance calculated, and a negative one means that the step gives out energy. Single points in PySCF, in a triple-zeta basis with diffuse functions (quadruple zeta for CCSD(T)), on ωB97X-D3(BJ) structures, with a shared spin–orbit shift and, unless the value is vertical, zero-point energy. A member may never have been made. Each ion has the lowest form that any start reached. Other isomers weren't searched for, and may lie lower. Thresholds of attachment aren't checked against measurements."], "members": [{"member": "e⁻ + CrOF4 → CrOF3 + F⁻ (X = F)", "note": "ωB97M-V is 0.49 eV from CCSD(T) for this value, so the main value is unsure. CCSD(T) is unsure, since its triples move it by 1.06 eV for this value. Its own record has more doubts.", "ωB97M-V": -1.98, "PBE0-D3(BJ)": -1.72, "r²SCAN-D4": -0.89, "B2GP-PLYP-D3(BJ)": 0.69, "CCSD(T)": -1.49}, {"member": "e⁻ + CrOCl4 → CrOCl3 + Cl⁻ (X = Cl)", "note": "In ωB97M-V, CrOCl4 is a mixture of spins (⟨S²⟩ is 1.04, against 0.00 for a pure singlet), and no energy is corrected for that. In the reference determinant of B2GP-PLYP-D3(BJ), CrOCl3 is a mixture of spins (⟨S²⟩ is 1.31, against 0.75 for a pure doublet), which makes B2GP-PLYP-D3(BJ) less sure.", "ωB97M-V": -3.03, "PBE0-D3(BJ)": -2.82, "r²SCAN-D4": -2.8, "B2GP-PLYP-D3(BJ)": -2.22, "CCSD(T)": -3.05}], "agreement": {"margin": 0.05, "all methods": {"on_each_member's_sign": {"agree": 1, "disagree": 1}, "on_each_pair's_order": {"agree": 1, "disagree": 0}}, "PBE0-D3(BJ) against ωB97M-V": {"on_each_member's_sign": {"agree": 2, "disagree": 0}, "on_each_pair's_order": {"agree": 1, "disagree": 0}, "mean_difference": 0.235, "mean_absolute_difference_as_percent_of_the_mean_size": 9.4, "mean_absolute_difference_in_changes_between_members_as_percent_of_their_mean_size": 4.8}, "r²SCAN-D4 against ωB97M-V": {"on_each_member's_sign": {"agree": 2, "disagree": 0}, "on_each_pair's_order": {"agree": 1, "disagree": 0}, "mean_difference": 0.66, "mean_absolute_difference_as_percent_of_the_mean_size": 26.3, "mean_absolute_difference_in_changes_between_members_as_percent_of_their_mean_size": 81.9}, "B2GP-PLYP-D3(BJ) against ωB97M-V": {"on_each_member's_sign": {"agree": 1, "disagree": 1}, "on_each_pair's_order": {"agree": 1, "disagree": 0}, "mean_difference": 1.74, "mean_absolute_difference_as_percent_of_the_mean_size": 69.5, "mean_absolute_difference_in_changes_between_members_as_percent_of_their_mean_size": 177.1}, "CCSD(T) against ωB97M-V": {"on_each_member's_sign": {"agree": 2, "disagree": 0}, "on_each_pair's_order": {"agree": 1, "disagree": 0}, "mean_difference": 0.235, "mean_absolute_difference_as_percent_of_the_mean_size": 10.2, "mean_absolute_difference_in_changes_between_members_as_percent_of_their_mean_size": 48.6}}}, {"quantity": "the threshold at 0 K of dissociative ionisation, in eV", "methods_and_checks": ["A threshold is the least energy that an electron has to bring for the parts at rest, with no barrier or resonance calculated, and a negative one means that the step gives out energy. Single points in PySCF, in a triple-zeta basis with diffuse functions (quadruple zeta for CCSD(T)), on ωB97X-D3(BJ) structures, with a shared spin–orbit shift and, unless the value is vertical, zero-point energy. A member may never have been made. Each ion has the lowest form that any start reached. Other isomers weren't searched for, and may lie lower. The check that follows covers only the members that are marked as within it. On 16 measured thresholds of dissociative ionisation (of halomethanes, three hydrides and three carbonyls), ωB97M-V is off by a mean of 0.25 eV (2.1%), which passes the limit of 3% that was set beforehand, as do its trends."], "members": [{"member": "e⁻ + CrOF4 → CrOF3⁺ + F + 2 e⁻ (X = F)", "ωB97M-V": 12.92, "PBE0-D3(BJ)": 12.9, "r²SCAN-D4": 13.17, "B2GP-PLYP-D3(BJ)": 12.72, "CCSD(T)": 12.87}, {"member": "e⁻ + CrOCl4 → CrOCl3⁺ + Cl + 2 e⁻ (X = Cl)", "note": "ωB97M-V is 0.72 eV from CCSD(T) for this value, so the main value is unsure. CCSD(T) is unsure, since its triples move it by 0.82 eV for this value. Its own record has more doubts.", "ωB97M-V": 10.89, "PBE0-D3(BJ)": 10.8, "r²SCAN-D4": 10.38, "B2GP-PLYP-D3(BJ)": 8.7, "CCSD(T)": 10.18}], "agreement": {"margin": 0.05, "all methods": {"on_each_member's_sign": {"agree": 2, "disagree": 0}, "on_each_pair's_order": {"agree": 1, "disagree": 0}}, "PBE0-D3(BJ) against ωB97M-V": {"on_each_member's_sign": {"agree": 2, "disagree": 0}, "on_each_pair's_order": {"agree": 1, "disagree": 0}, "mean_difference": -0.055, "mean_absolute_difference_as_percent_of_the_mean_size": 0.5, "mean_absolute_difference_in_changes_between_members_as_percent_of_their_mean_size": 3.4}, "r²SCAN-D4 against ωB97M-V": {"on_each_member's_sign": {"agree": 2, "disagree": 0}, "on_each_pair's_order": {"agree": 1, "disagree": 0}, "mean_difference": -0.13, "mean_absolute_difference_as_percent_of_the_mean_size": 3.2, "mean_absolute_difference_in_changes_between_members_as_percent_of_their_mean_size": 37.4}, "B2GP-PLYP-D3(BJ) against ωB97M-V": {"on_each_member's_sign": {"agree": 2, "disagree": 0}, "on_each_pair's_order": {"agree": 1, "disagree": 0}, "mean_difference": -1.2, "mean_absolute_difference_as_percent_of_the_mean_size": 10.0, "mean_absolute_difference_in_changes_between_members_as_percent_of_their_mean_size": 98.0}, "CCSD(T) against ωB97M-V": {"on_each_member's_sign": {"agree": 2, "disagree": 0}, "on_each_pair's_order": {"agree": 1, "disagree": 0}, "mean_difference": -0.38, "mean_absolute_difference_as_percent_of_the_mean_size": 3.2, "mean_absolute_difference_in_changes_between_members_as_percent_of_their_mean_size": 32.5}}}, {"quantity": "the threshold at 0 K of dissociative attachment, with the electron on what remains, in eV", "methods_and_checks": ["A threshold is the least energy that an electron has to bring for the parts at rest, with no barrier or resonance calculated, and a negative one means that the step gives out energy. Single points in PySCF, in a triple-zeta basis with diffuse functions (quadruple zeta for CCSD(T)), on ωB97X-D3(BJ) structures, with a shared spin–orbit shift and, unless the value is vertical, zero-point energy. A member may never have been made. Each ion has the lowest form that any start reached. Other isomers weren't searched for, and may lie lower. Thresholds of attachment aren't checked against measurements."], "members": [{"member": "e⁻ + CrOF4 → CrOF3⁻ + F (X = F)", "note": "ωB97M-V is 0.77 eV from CCSD(T) for this value, so the main value is unsure. CCSD(T) is unsure, since its triples move it by 1.95 eV for this value.", "ωB97M-V": -2.71, "PBE0-D3(BJ)": -2.37, "r²SCAN-D4": -0.96, "B2GP-PLYP-D3(BJ)": -0.8, "CCSD(T)": -1.94}, {"member": "e⁻ + CrOCl4 → CrOCl3⁻ + Cl (X = Cl)", "note": "CCSD(T) is unsure, since its triples move it by 0.88 eV for this value. In ωB97M-V, CrOCl4 is a mixture of spins (⟨S²⟩ is 1.04, against 0.00 for a pure singlet), and no energy is corrected for that.", "ωB97M-V": -4.06, "PBE0-D3(BJ)": -3.66, "r²SCAN-D4": -3.12, "B2GP-PLYP-D3(BJ)": -3.6, "CCSD(T)": -3.73}], "agreement": {"margin": 0.05, "all methods": {"on_each_member's_sign": {"agree": 2, "disagree": 0}, "on_each_pair's_order": {"agree": 1, "disagree": 0}}, "PBE0-D3(BJ) against ωB97M-V": {"on_each_member's_sign": {"agree": 2, "disagree": 0}, "on_each_pair's_order": {"agree": 1, "disagree": 0}, "mean_difference": 0.37, "mean_absolute_difference_as_percent_of_the_mean_size": 10.9, "mean_absolute_difference_in_changes_between_members_as_percent_of_their_mean_size": 4.4}, "r²SCAN-D4 against ωB97M-V": {"on_each_member's_sign": {"agree": 2, "disagree": 0}, "on_each_pair's_order": {"agree": 1, "disagree": 0}, "mean_difference": 1.34, "mean_absolute_difference_as_percent_of_the_mean_size": 39.7, "mean_absolute_difference_in_changes_between_members_as_percent_of_their_mean_size": 60.0}, "B2GP-PLYP-D3(BJ) against ωB97M-V": {"on_each_member's_sign": {"agree": 2, "disagree": 0}, "on_each_pair's_order": {"agree": 1, "disagree": 0}, "mean_difference": 1.18, "mean_absolute_difference_as_percent_of_the_mean_size": 35.0, "mean_absolute_difference_in_changes_between_members_as_percent_of_their_mean_size": 107.4}, "CCSD(T) against ωB97M-V": {"on_each_member's_sign": {"agree": 2, "disagree": 0}, "on_each_pair's_order": {"agree": 1, "disagree": 0}, "mean_difference": 0.55, "mean_absolute_difference_as_percent_of_the_mean_size": 16.2, "mean_absolute_difference_in_changes_between_members_as_percent_of_their_mean_size": 32.6}}}]}